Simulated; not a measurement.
{"formula": "Sr4Al6O12(SO4)", "space_group": "I-43m", "property": "electric field gradients and quadrupole couplings", "method": {"name": "r²SCAN", "program": "dft", "known_error": "In our tests on 74 crystals, 83 quadrupole couplings of various elements lay typically 10% from the measured ones, and within 25% four times in five, though small ones can be far off."}, "notes": ["The gradients are for atoms at rest. Vzz is the tensor's principal value of largest size. A coupling is the size of eQVzz/h, for the isotope's tabulated quadrupole moment Q (Stone, IAEA, INDC(NDS)-0833, 2021). A site's number counts its element's sites in the structure's order.", "The remaining notes are on the crystal's structure and ground state.", "The gap in r²SCAN is typically 20 to 30% too narrow, by our tests."], "caution": "The crystal's structure or ground state is in some doubt; see the notes after the results.", "structure": {"cell": {"a": 9.494}, "sites": [["Sr", "8c", 0.2374, 0.2374, 0.2374], ["Al", "12d", 0.25, 0.5, 0], ["S", "2a", 0, 0, 0], ["O", "8c", 0.0899, 0.0899, 0.0899], ["O", "24g", 0.1588, 0.1588, 0.4902]], "relaxed_in": "r²SCAN", "starting_structure": "a calculated one from the Open Quantum Materials Database"}, "values": {"sites": {"Sr": {"Vzz_1e21_V_per_m2": 7.55, "asymmetry": 0.0, "isotope": "87Sr", "quadrupole_coupling_size_MHz": 55.7, "highest_NQR_line_MHz": 9.28}, "Al": {"Vzz_1e21_V_per_m2": 1.57, "asymmetry": 0.0, "Vzz_axis": "along ⟨100⟩", "isotope": "27Al", "quadrupole_coupling_size_MHz": 5.58, "highest_NQR_line_MHz": 1.67}, "S": {"Vzz_1e21_V_per_m2": 0.0}, "O1": {"Vzz_1e21_V_per_m2": 13.6, "asymmetry": 0.0, "isotope": "17O", "quadrupole_coupling_size_MHz": 8.44, "highest_NQR_line_MHz": 2.53}, "O2": {"Vzz_1e21_V_per_m2": 2.26, "asymmetry": 0.7, "isotope": "17O", "quadrupole_coupling_size_MHz": 1.4, "highest_NQR_line_MHz": 0.389}}}, "ground_state": {"method": "r²SCAN", "program": "dft", "energy_above_hull_meV_per_atom": 9, "magnetic_order": "none"}, "notes_on_the_results": {"notes": ["Among the atoms of Al, Vzz lies along 3 different directions.", "By Löwdin's projections, Al's p orbital along the axis of Vzz holds 0.37 electrons, and the two across it 0.42 each on average. These counts move charge from anions to cations, so they compare only between sites with like neighbours, and to about 0.03 electron. In our tests an imbalance of under 0.2 electron followed the gradient poorly.", "The remaining notes are on the crystal's structure and ground state.", "The crystal lies 9 meV per atom above another structure of this formula, in space group Aem2."]}, "run_times": {"this_property": ["r²SCAN single point with electric field gradients (27 atoms, 5×5×5 k-mesh): 14 s on 4 vCPUs (AMD EPYC).", "r²SCAN single point (27 atoms, 5×5×5 k-mesh): 26 s on 4 vCPUs (AMD EPYC).", "Together these used 2.7 vCPU-minutes."]}}